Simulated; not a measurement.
{"formula": "KHgZnF6", "space_group": "P-31c", "property": "orbital make-up of the electronic states", "method": {"name": "r²SCAN, with Löwdin's projections of the states", "program": "our DFT code", "known_error": "In our tests on 61 crystals, our DFT code and VASP agreed within 0.05 eV on a centre and 1 point on a share nine times in ten, but another choice of orbitals often changes a share by 10 to 60% of itself, and typically moves a centre by 0.1 eV, or by 0.3 for an early metal's d and 0.7 for a metal's p."}, "notes": ["Our DFT code projects the states on free atoms' orbitals, made orthogonal by Löwdin's method, and our own script averages over energy, so counts and shares are approximate.", "A shell's centre is the mean energy of the middle 80% of its filled states, over all its element's atoms, and its marks are the means around their 10% and 90% points. Its count includes its share of the bonds, so a formally empty shell has one too.", "What a shell has below the lowest energy that is counted, as in the 2s bands of N, O and F, is left out, so its count can be short.", "In our tests against measurement (in arXiv:1505.05245 and arXiv:2007.11150), r²SCAN put the d states of Zn and Cd 1.6 to 3.2 eV too high.", "Energies are from the Fermi level, and states are counted down to −12 eV, or −17 for K 3p, Hg 5d and Zn 3d. A shell may have gaps between its marks, so its centre is a mean and needn't be a level. Weight in a distant band can pull a mark far out, and the centre too.", "Densities of states are of both spins, and are converged to about 5%, except beside narrow peaks and in dips. Those at the Fermi level are averaged over about 0.1 eV, so beside a steep edge they take in its tail.", "The empty d shell of K isn't projected on, though those of Ca, Sr and Ba are. So the other atoms' figures take in part of that weight, and can read up to about a fifth higher than they would beside one of those three.", "The rest of the states lies in shells that aren't named, such as most elements' outer s, or in no orbital, as between the atoms. Most metals' empty p shells aren't projected on, so their neighbours' counts and shares take in part of that weight.", "These states are calculated without spin–orbit coupling, which would split Hg 5d.", "The remaining notes are on the crystal's structure and ground state.", "Without a U, r²SCAN can turn an insulating oxide or halide with moments into a metal.", "r²SCAN can give a metal moments that are too large, or that the real one lacks, and can choose the wrong order."], "caution": "The crystal's structure or ground state is in some doubt; see the notes after the results.", "values": {"filled_shells": {"K 3p": {"electrons_per_atom": 6.0, "centre_eV": -10.07, "lower_mark_eV": -10.1, "upper_mark_eV": -10.1}, "Hg 5d": {"electrons_per_atom": 9.7, "centre_eV": -4.74, "lower_mark_eV": -5.9, "upper_mark_eV": -1.4}, "Zn 3d": {"electrons_per_atom": 9.9, "centre_eV": -3.54, "lower_mark_eV": -4.9, "upper_mark_eV": -1.1}, "F 2p": {"electrons_per_atom": 5.7, "centre_eV": -2.54, "lower_mark_eV": -5.0, "upper_mark_eV": -0.9}}, "states_at_the_fermi_level_per_eV_per_atom": 0.49, "mean_states_per_eV_per_atom_in_ranges_from_the_fermi_level": {"−1.5 to 0 eV": 0.56, "−0.3 to 0 eV": 0.35, "0 to 0.3 eV": 0.37, "0 to 1.5 eV": 0.074}, "shares_at_the_fermi_level_percent": {"F 2p": 68, "Hg 5d": 24, "Zn 3d": 7, "the rest": 1}, "states_at_the_fermi_level_per_eV_per_atom_of_its_element": {"Hg 5d": 1.07, "Zn 3d": 0.31, "F 2p": 0.5}}, "structure": {"cell": {"a": 5.665, "c": 10.934}, "sites": [["K", "2b", 0, 0, 0], ["Hg", "2c", "1/3", "2/3", 0.25], ["Zn", "2d", "2/3", "1/3", 0.25], ["F", "12i", 0.0266, 0.3887, 0.6479]], "relaxed_in": "r²SCAN", "starting_structure": "a calculated one from the Alexandria database"}, "ground_state": {"method": "r²SCAN", "program": "our DFT code", "energy_above_hull_meV_per_atom": 75, "magnetic_order": "ferromagnetic", "kind_of_order_is_decided_in_this_method": false}, "notes_on_the_results": {"notes": ["Within 1.5 eV of the Fermi level the density of states, per eV and atom and averaged over about 0.1 eV, is highest (1.59) at −0.70 eV. It stays above half of that from −0.97 to −0.53 eV. Within 1.5 eV of the Fermi level it is lowest (0.000) at the upper end of that range.", "The remaining notes are on the crystal's structure and ground state.", "The magnetic order is undecided, since the lowest states are too close to rank with confidence.", "The Hg ions lie on a symmetry axis and, by a rough count from the net moment, may have their d level partly filled. Uniform strains that split it led to no clearly lower state, but no run started from a Jahn–Teller distortion that alternates from ion to ion. So r²SCAN could have missed a gap that needs such a distortion, or an order of the orbitals or charges."]}, "run_times": {"this_property": ["Our DFT code, r²SCAN single point with density of states (18 atoms, 196 k-points, 1,176-point k-mesh for the density of states, spin-polarised): 92 s on 16 vCPUs (Intel Xeon)."]}}